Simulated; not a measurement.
{"formula": "CaRhAs2", "space_group": "Pnma", "property": "electric field gradients and quadrupole couplings", "method": {"name": "r²SCAN", "program": "dft", "known_error": "In our tests on 74 crystals, 83 quadrupole couplings of various elements lay typically 10% from the measured ones, and within 25% four times in five, though small ones can be far off."}, "notes": ["The gradients are for atoms at rest. Vzz is the tensor's principal value of largest size. A coupling is the size of eQVzz/h, for the isotope's tabulated quadrupole moment Q (Stone, IAEA, INDC(NDS)-0833, 2021). A site's number counts its element's sites in the structure's order."], "caution": "Some of these results are doubtful; see the notes after them.", "structure": {"cell": {"a": 20.088, "b": 3.965, "c": 4.071}, "sites": [["Ca", "4c", 0.115, 0.25, 0.2111], ["Rh", "4c", 0.2509, 0.25, 0.7145], ["As", "4c", 0.0039, 0.25, 0.6966], ["As", "4c", 0.3202, 0.25, 0.214]], "relaxed_in": "r²SCAN", "starting_structure": "a calculated one from the Alexandria database"}, "values": {"sites": {"Ca": {"Vzz_1e21_V_per_m2": -1.03, "asymmetry": 0.63, "isotope": "43Ca", "quadrupole_coupling_size_MHz": 1.01, "highest_NQR_line_MHz": 0.208}, "Rh": {"Vzz_1e21_V_per_m2": 1.4, "asymmetry": 0.28}, "As1": {"Vzz_1e21_V_per_m2": -30.4, "asymmetry": 0.37, "Vzz_axis": "along a", "isotope": "75As", "quadrupole_coupling_size_MHz": 229, "highest_NQR_line_MHz": 117}, "As2": {"Vzz_1e21_V_per_m2": -4.62, "asymmetry": 0.01, "Vzz_axis": "along a", "isotope": "75As", "quadrupole_coupling_size_MHz": 34.7, "highest_NQR_line_MHz": 17.4}}}, "ground_state": {"method": "r²SCAN", "program": "dft", "energy_above_hull_meV_per_atom": 52, "magnetic_order": "none"}, "notes_on_the_results": {"notes": ["By Löwdin's projections, As1's p orbital along the axis of Vzz holds 1.53 electrons, and the two across it 1.01 each on average; As2's p orbital along the axis of Vzz holds 1.24 electrons, and the two across it 1.20 each on average. These counts move charge from anions to cations, so they compare only between sites with like neighbours, and to about 0.03 electron. In our tests such counts followed large changes of a gradient, but not always those of about 10%.", "At Ca and Rh, a coarser mesh of k-points may change the gradient by up to a quarter, or by 0.04 × 10²¹ V/m² where it is small."]}, "run_times": {"this_property": ["r²SCAN single point with electric field gradients, 2 runs (16 atoms): 18 s (280 k-points) and 27 s (576 k-points) on 16 vCPUs (AMD EPYC).", "r²SCAN single point (16 atoms, 280 k-points): 25 s on 16 vCPUs (AMD EPYC).", "Together these used 19 vCPU-minutes."]}}